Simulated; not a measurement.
{"formula": "Y2Rh3Ga", "space_group": "R-3m", "property": "Bader charges", "method": {"name": "r²SCAN, with Bader's analysis of the density", "program": "our DFT code", "known_error": "In our tests on over 100 crystals, our DFT code's and VASP's mean charges of an element differed by 0.01 e in the median, and by about 0.3 e at most, in perchlorates, where our DFT code's match a calculation with all the electrons."}, "notes": ["A Bader charge is not an oxidation state: in a salt it's usually smaller, and in an alloy it also counts how the atoms share the space.", "Our own script averages the atoms' charges, and gives any maximum of the density on a bond between two like atoms of a non-metal or metalloid to those atoms.", "Electrons between the atoms, as in an electride, count as an atom's unless the density has a maximum there."], "structure": {"cell": {"a": 5.589, "c": 11.795}, "sites": [["Y", "6c", 0, 0, 0.3695], ["Rh", "9d", 0.5, 0, 0.5], ["Ga", "3a", 0, 0, 0]], "relaxed_in": "r²SCAN", "starting_structure": "a calculated one from the Open Quantum Materials Database"}, "values": {"mean_charges_e": {"Y": 1.59, "Rh": -1.1, "Ga": 0.12}, "mean_basin_volumes_Å3": {"Y": 14.9, "Rh": 20.8, "Ga": 14.2}}, "ground_state": {"method": "r²SCAN", "program": "our DFT code", "energy_above_hull_meV_per_atom": 0, "magnetic_order": "none"}, "run_times": {"this_property": ["Our DFT code, r²SCAN single point with Bader charges (6 atoms, 10×10×10 k-mesh): 21 s on 4 vCPUs (AMD EPYC)."]}}